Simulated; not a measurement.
{"formula": "NiRhZnSn", "space_group": "F-43m", "property": "Mössbauer parameters", "of": {"nucleus": "119Sn"}, "method": {"name": "r²SCAN", "program": "dft", "known_error": "In our tests its isomer shifts missed 27 measured ones by 0.12 mm/s on average, and its splittings were typically a quarter off, and too large for tin(II)."}, "notes": ["The parameters are for atoms at rest. Velocities are for the γ ray of 23.87 keV.", "The isomer shift is against CaSnO₃ or SnO₂, from the density at the nucleus by a straight line that is fitted to the measured shifts of 27 sites. How well it ranks similar crystals hasn't been tested.", "The values leave out spin–orbit coupling."], "structure": {"cell": {"a": 6.121}, "sites": [["Ni", "4a", 0, 0, 0], ["Rh", "4b", 0.5, 0.5, 0.5], ["Zn", "4c", 0.25, 0.25, 0.25], ["Sn", "4d", 0.75, 0.75, 0.75]], "relaxed_in": "r²SCAN", "starting_structure": "a calculated one from the Open Quantum Materials Database"}, "values": {"sites": {"Sn": {"isomer_shift_mm_per_s": 1.24, "quadrupole_splitting_mm_per_s": 0}}}, "ground_state": {"method": "r²SCAN", "program": "dft", "energy_above_hull_meV_per_atom": 95, "magnetic_order": "none"}, "notes_on_the_results": {"notes": ["By Löwdin's projections, Sn's valence shell holds 1.39 s and 3.20 p electrons. These counts move charge from anions to cations, so they compare only between sites with like neighbours, and to about 0.03 electron. In a few test crystals an s electron was worth about +3.6 mm/s of shift, and a p electron −0.4."]}, "run_times": {"this_property": ["r²SCAN single point with electric field gradients, 2 runs (4 atoms): 11 s (19×19×19 k-mesh) and 47 s (26×26×26 k-mesh) on 4 vCPUs.", "r²SCAN single point (4 atoms, 15×15×15 k-mesh): 8 s on 4 vCPUs (AMD EPYC).", "Together these used 4.4 vCPU-minutes."]}}